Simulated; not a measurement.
{"what": "The least recoil energy that knocks Ge off a surface, as in sputtering and in the ion step of plasma atomic layer etching", "surface": "bare Si₀.₅Ge₀.₅(100), with buckled dimers (p(2×2))", "kick": "It's given to the Ge atom, 25° from the outward normal, towards one azimuth that was drawn at random from those with no atom straight ahead.", "series": "Other records change the material, its ending, the modifier, its coverage, the kicked atoms or the angle.", "method": "Born–Oppenheimer molecular dynamics in plane-wave PAW DFT, with r²SCAN in VASP, a cutoff of 400 eV and no dipole correction. It has a shifted 2×2 mesh, Gaussian smearing of 0.08 eV, whose free energy it follows, and the PAW files Ge, H and Si.", "search": "The kicked atoms are given one common velocity, and the rest start still, at 0 K. Velocity Verlet moves them on VASP's forces, with no thermostat and a time step that keeps each move under about 0.1 Å. As bonds stretch, the electrons are solved again from spin-polarised starts, and a lower state is taken. A trial near the threshold then goes back to about where that state became the lower. The energy that it still gains is added to the outward motion of the kicked atoms and their ligands. A trial ends once the leading atom has turned back, or has come clear, with whatever it carries, by 2.5 Å more than the covalent radii's sum and at least 4 Å, or by 0.8 Å less once it's over the whole slab and pulled by under 0.2 eV/Å. One that does neither in 1.6 ps or 700 steps, or that nears the slab's next image, counts as not leaving. One that is clear counts as leaving if it has energy to spare. That is its kinetic energy along the normal, less the binding that remains and the numerical drift of the total energy, of which a hot molecule, or one with atoms that weren't kicked, is charged only its rise's share. The binding comes from the slab and the fragment calculated apart, each neutral and as it stands. Kicks are tried until one that takes it off and one that doesn't lie within 6%. That assumes that a stronger kick never does less, which can fail where the atom runs into others or can take them with it. Where that seemed likely, a weaker kick was tried too.", "limits": "This is one site and one direction, and counts only the first flight. What leaves is taken to be neutral, and the electrons stay in their lowest state that was found. Their total spin is free to change, which a real flight may be too quick for, and would then cost more. There are no vibrations, which would spread the threshold, and no spin–orbit coupling, which would lower it for a heavy open-shell atom. It isn't the ion energy at which sputtering begins, since an ion passes on only part of its energy, and that has to be turned outwards.", "check_against_measurements": "Three thresholds in r²SCAN were checked against electron-beam damage. A threshold's largest part is the energy to free an atom, which was checked by 24 elements' cohesive energies, without zero-point or spin–orbit terms. In r²SCAN those are a mean of 0.36 eV (6%) off, and the differences between elements 0.51 eV (25%), of which 94% have the right sign. The three thresholds meet the marks that were set beforehand, and those differences miss theirs, of 20%. Neither check has a surface of this sort, so it's unchecked.", "slab": "Ge₂₈H₁₆Si₂₈, over 122 Å². The slab was cut from the bulk crystal, with 7 atomic layers and an H-capped back. The lowest 2 layers and their H are held. The alloy is one random arrangement, with each layer half Ge and every dimer Si–Ge, whereas Ge gathers at a real face. Its lattice is r²SCAN+rVV10's, from our DFT code. Its free atoms were relaxed in r²SCAN in VASP, to a largest force of 0.04 eV/Å.", "threshold_in_r²SCAN": {"eV": 6.53, "between_eV": [6.351, 6.7], "found": "as the middle of those two kicks, to within 2.7%", "the_Ge_leaves_just_above_it_as": "Ge", "ratio_to_the_frozen_removal_energy": 1.19}, "the_kicked_atoms": {"about": "In r²SCAN, before the kick. Bonds are judged by distance, up to 1.25 times the covalent radii's sum, but none is counted between a compound's cations, and only one for an H on a non-metal. Bader's charges scatter by about 0.1 e between like atoms, and divide a bond between the host's own atoms unreliably.", "kicked_mass_Da": 72.6, "depth_of_the_Ge_under_the_highest_atom_Å": 0.0, "bonds_to_the_rest_Å": {"Ge–Ge": [2.52, 2.55], "Ge–Si": [2.46]}, "Bader_charges_e": {"the_kicked_Ge": 0.06, "mean_of_the_atoms_that_hold_it": {"Ge": -0.21, "Si": 0.03}}, "the_slab's_gap_on_these_k_points_eV": 0.58}, "frozen_removal_energy": {"about": "The energy to take the kicked atoms far away with every atom frozen, theirs and the slab's, as single points on the r²SCAN structure. The slab and the free atoms are each neutral, and each the lowest that a few starting spins led to. The other methods start from r²SCAN's electronic states, and only rVV10 has long-range dispersion. Nothing relaxes, so it's more than a desorption energy.", "eV": {"r²SCAN": 5.47, "r²SCAN+rVV10": 5.62, "PBEsol": 5.57, "RPBE": 4.74, "HSE06": 5.56}, "the_methods": "agree that it costs energy", "spread_eV": 0.87, "spread_%_of_r²SCAN's": 15.9, "moments_in_r²SCAN_μB": {"free Ge": 2, "the slab that is left": 1.0}, "note": "A level of the slab's is partly filled, by the smearing or at only some k-points, so its moment isn't an isolated vacancy's."}, "trials_in_r²SCAN": [{"kick_eV": 6.351, "outcome": "the Ge turned back", "after_fs": 258, "steps_calculated": 72, "highest_rise_Å": 2.79, "gained_by_changes_of_spin_state_eV": 0.01, "drift_of_the_total_energy_%_of_the_kick": 0.2}, {"kick_eV": 6.7, "outcome": "Ge leaves", "after_fs": 208, "steps_calculated": 60, "highest_rise_Å": 3.37, "kinetic_energy_along_the_normal_eV": 0.17, "binding_that_remains_eV": 0.15, "spare_eV": 0.01, "gained_by_changes_of_spin_state_eV": 0.01, "drift_of_the_total_energy_%_of_the_kick": 0.2}, {"kick_eV": 7.068, "outcome": "Ge leaves", "after_fs": 157, "steps_calculated": 54, "highest_rise_Å": 3.29, "kinetic_energy_along_the_normal_eV": 0.55, "binding_that_remains_eV": 0.15, "spare_eV": 0.4, "gained_by_changes_of_spin_state_eV": 0.01, "drift_of_the_total_energy_%_of_the_kick": 0.1}, {"kick_eV": 8.787, "outcome": "Ge leaves", "after_fs": 105, "steps_calculated": 41, "highest_rise_Å": 3.23, "kinetic_energy_along_the_normal_eV": 2.11, "binding_that_remains_eV": 0.15, "spare_eV": 1.95, "gained_by_changes_of_spin_state_eV": 0.13, "drift_of_the_total_energy_%_of_the_kick": 0.2}], "the_slowest_flight_that_left": {"about": "In r²SCAN, after the kick of 6.7 eV. The rise, the kinetic energy and the pull are along the normal, for the centre of mass of the kicked atoms with any ligands that hung on them, less any that have broken away. Their moment is that within the PAW spheres, which hold only part of it.", "columns": ["fs", "rise_Å", "kinetic_energy_eV", "the_cell's_potential_energy_eV", "pull_back_eV_per_Å", "moment_μB"], "rows": [[13.9, 0.52, 4.8, 0.83, 2.47, 0.0], [28.49, 1.0, 3.41, 2.31, 3.1, 0.0], [49.69, 1.55, 1.86, 3.86, 2.28, 0.38], [76.74, 2.06, 0.98, 4.83, 1.29, 0.59], [108.53, 2.5, 0.53, 5.44, 0.75, 0.67], [160.21, 3.01, 0.27, 5.85, 0.34, 0.72]], "hardest_pull_eV_per_Å": 3.1, "at_a_rise_of_Å": 1.0, "as_Ge_comes_clear": {"angle_from_the_normal_deg": 54, "kinetic_energy_of_its_sideways_motion_eV": 0.32, "kinetic_energy_of_the_slab_eV": 0.37, "largest_move_of_an_atom_of_the_slab_Å": 0.66}}, "least_energy_of_a_particle_that_could_give_the_kick": {"about": "By the kinematics of one elastic head-on collision, from the r²SCAN threshold. They hold only for one direct hit from behind the atom, as by an electron that has crossed a thin foil, and aren't thresholds for a plasma's ions.", "an_ion_eV": {"He": 33.0, "Ne": 9.59, "Ar": 7.13, "Kr": 6.56, "Xe": 7.11}, "an_electron_keV": 183.0}, "tests_of_the_method": {"The frozen removal energy in r²SCAN on a Γ-centred 3×3 mesh": {"eV": 5.52, "difference_eV": 0.04, "difference_%": 0.8}}, "structure": {"about": "In Å, with atoms counted from 0.", "cell": [[11.067, 0.0, 0.0], [0.0, 11.067, 0.0], [0.0, 0.0, 23.5]], "symbols": ["Si", "Si", "Ge", "Si", "Ge", "Si", "Ge", "Ge", "Ge", "Si", "Ge", "Si", "Si", "Si", "Ge", "Ge", "Si", "Ge", "Ge", "Si", "Ge", "Si", "Si", "Ge", "Si", "Ge", "Si", "Ge", "Si", "Ge", "Ge", "Si", "Ge", "Si", "Si", "Ge", "Si", "Ge", "Ge", "Si", "Ge", "Si", "Si", "Ge", "Ge", "Ge", "Si", "Si", "Si", "Ge", "Si", "Ge", "Si", "Ge", "Si", "Ge", "H", "H", "H", "H", "H", "H", "H", "H", "H", "H", "H", "H", "H", "H", "H", "H"], "positions": [[8.3, 5.533, 2.959], [0.0, 8.3, 2.959], [8.3, 0.0, 2.959], [0.0, 2.767, 2.959], [2.767, 5.533, 2.959], [5.533, 8.3, 2.959], [2.767, 0.0, 2.959], [5.533, 2.767, 2.959], [9.683, 4.15, 4.343], [1.383, 6.917, 4.343], [9.683, 9.683, 4.343], [1.383, 1.383, 4.343], [4.15, 4.15, 4.343], [6.917, 6.917, 4.343], [4.15, 9.683, 4.343], [6.917, 1.383, 4.343], [0.046, 5.525, 5.701], [2.772, 8.252, 5.74], [0.008, 0.031, 5.764], [2.709, 2.831, 5.668], [5.546, 5.516, 5.723], [8.239, 8.325, 5.682], [5.539, 11.062, 5.717], [8.35, 2.715, 5.787], [1.349, 4.144, 7.134], [4.185, 6.901, 7.229], [1.42, 9.68, 7.05], [4.092, 1.407, 6.981], [6.957, 4.139, 7.059], [9.64, 6.915, 6.971], [6.889, 9.685, 7.175], [9.735, 1.38, 7.242], [2.728, 5.491, 8.624], [5.54, 8.308, 8.645], [2.763, 11.052, 8.359], [5.539, 2.772, 8.406], [8.274, 5.542, 8.354], [11.055, 8.318, 8.389], [8.348, 11.049, 8.654], [0.043, 2.764, 8.575], [4.063, 3.987, 10.046], [7.016, 6.879, 9.853], [4.064, 9.745, 9.845], [6.992, 1.523, 10.035], [9.617, 4.204, 9.869], [1.455, 7.081, 10.019], [9.643, 9.507, 9.99], [1.479, 1.324, 9.836], [6.188, 4.841, 10.642], [8.656, 7.818, 11.494], [4.861, 0.705, 10.642], [7.906, 3.323, 11.544], [10.392, 6.308, 10.661], [2.402, 8.883, 11.497], [0.643, 10.357, 10.606], [3.112, 2.185, 11.531], [7.483, 4.721, 2.046], [9.133, 6.326, 2.044], [0.831, 9.102, 2.049], [10.237, 7.505, 2.044], [7.467, 10.225, 2.018], [9.121, 0.841, 2.006], [10.257, 1.954, 2.036], [0.807, 3.582, 2.037], [3.584, 6.371, 2.0], [1.93, 4.685, 2.029], [6.342, 9.119, 2.042], [4.724, 7.488, 2.036], [1.928, 10.234, 2.017], [3.598, 0.842, 2.015], [6.372, 3.599, 2.017], [4.704, 1.916, 2.021]], "held_atoms": [0, 1, 2, 3, 4, 5, 6, 7, 8, 9, 10, 11, 12, 13, 14, 15, 56, 57, 58, 59, 60, 61, 62, 63, 64, 65, 66, 67, 68, 69, 70, 71], "kicked_atoms": [51], "direction_of_the_kick": [0.422, -0.026, 0.906], "moves_of_over_0.2_Å_by_the_end_of_the_trial_at_6.7_eV": {"Ge 29": [-0.04, -0.12, 0.19], "Ge 32": [0.12, -0.03, 0.17], "Ge 35": [0.09, -0.02, 0.18], "Si 36": [0.03, -0.13, 0.34], "Ge 40": [0.22, 0.14, 0.19], "Si 41": [-0.04, 0.01, 0.2], "Ge 43": [0.14, 0.15, 0.25], "Ge 44": [0.0, -0.32, 0.4], "Si 48": [0.15, 0.17, 0.62], "Ge 51": [2.09, 0.68, 3.37], "Si 52": [-0.04, -0.15, 0.21]}}, "run_times": ["r²SCAN relaxation in VASP (72 atoms): 270 s on 32 vCPUs (AMD EPYC).", "single point in VASP (r²SCAN), 7 runs (71 to 72 atoms): 48 to 817 s each on 32 vCPUs (AMD EPYC, Intel Xeon).", "single points of a free atom or molecule in VASP, in several spin states (r²SCAN) (1 atoms): 32 s on 16 vCPUs (AMD EPYC).", "a leg of a r²SCAN trajectory in VASP, 5 runs (72 atoms): 2,514 to 4,581 s each on 32 vCPUs (AMD EPYC, Intel Xeon).", "single points in VASP (r²SCAN, r²SCAN+rVV10, PBEsol, RPBE), 2 runs (71 to 72 atoms): 174 to 574 s each on 32 vCPUs (AMD EPYC).", "single points of a free atom or molecule in VASP, in several spin states (r²SCAN, r²SCAN+rVV10, PBEsol, RPBE) (1 atoms): 58 s on 16 vCPUs (Intel Xeon).", "r²SCAN single point in VASP, with Bader's charges by critic2 (72 atoms): 80 s on 32 vCPUs (AMD EPYC).", "single points in VASP (r²SCAN, HSE06), 2 runs (71 to 72 atoms): 819 to 1,204 s each on 32 vCPUs (AMD EPYC).", "single points of a free atom or molecule in VASP, in several spin states (r²SCAN, HSE06) (1 atoms): 72 s on 16 vCPUs (AMD EPYC)."]}